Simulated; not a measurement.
{"formula": "MgZrCu2", "space_group": "Fm-3m", "property": "relaxed structure and formation energy", "method": {"name": "r²SCAN", "program": "dft", "known_error": "On alloys and other crystals with few anions or none in our tests, it missed measured formation enthalpies by 0.05 eV per atom and volumes by 1.5% on average. Its competing phases and elements may have used one too. Put on one zero, their energies agreed within 0.13 meV per atom in nine of ten, but about one magnetic run in fifty ended in another state."}, "notes": ["A learned potential took the relaxation's first steps, and DFT finished it. No distortion of lower symmetry was looked for, except any that an order of spins or orbitals brings, so the crystal may be unstable against one.", "The hull is built from a list of measured and predicted phases of these elements, in the same method. Most of those were relaxed by a learned potential and then loosely by DFT, which in a few left the potential's cell as it was.", "In our tests the cohesive energies of 22 transition metals missed by 0.4 eV per atom on average, and a compound carries its elements' errors in proportion.", "The states at the Fermi level are averaged over about 0.1 eV.", "The formation energy is relative to hcp Mg, ω-Zr (lower in r²SCAN than its usual form) and fcc Cu.", "Our list of phases has no other structure of this formula, so none was compared."], "structure": {"cell": {"a": 6.347}, "sites": [["Mg", "4a", 0, 0, 0], ["Zr", "4b", 0.5, 0.5, 0.5], ["Cu", "8c", 0.25, 0.25, 0.25]], "relaxed_in": "r²SCAN", "before_relaxation": {"source": "a calculated one from the Open Quantum Materials Database", "space_group": "Fm-3m", "cell": {"a": 6.374}, "sites": [["Mg", "4a", 0, 0, 0], ["Zr", "4b", 0.5, 0.5, 0.5], ["Cu", "8c", 0.25, 0.25, 0.25]]}}, "values": {"formation_energy_eV_per_atom": -0.182, "energy_above_hull_meV_per_atom": 0, "cohesive_energy_eV_per_atom": 3.98, "band_gap_eV": 0.0, "states_at_fermi_level_per_eV_per_atom": 0.39, "unenhanced_sommerfeld_coefficient_mJ_per_K2_per_mol_of_atoms": 0.92, "density_g_per_cm3": 6.3, "volume_Å3_per_atom": 15.98, "magnetic_order": "none", "dimensions_of_bonding": 3, "is_polar": false, "nearest_neighbours_Å": {"Mg–Cu": 2.75, "Zr–Cu": 2.75}, "neighbours": {"Mg": "8 Cu at 2.75 Å and 6 Zr at 3.17 Å", "Zr": "8 Cu at 2.75 Å and 6 Mg at 3.17 Å", "Cu": "4 Mg at 2.75 Å, 4 Zr at 2.75 Å and 6 Cu at 3.17 Å"}, "lowest_mixture_of_other_formulas": [{"formula": "Zr7Cu10", "space_group": "Cmce", "share_of_atoms": 0.572, "formation_energy_eV_per_atom": -0.183, "structure_is_from": "the Materials Project"}, {"formula": "Mg2Cu", "space_group": "Fddd", "share_of_atoms": 0.375, "formation_energy_eV_per_atom": -0.095, "structure_is_from": "the Materials Project"}, {"formula": "Zr3Cu8", "space_group": "Pnma", "share_of_atoms": 0.053, "formation_energy_eV_per_atom": -0.181, "structure_is_from": "the Materials Project"}], "energy_above_that_mixture_meV_per_atom": -32}, "notes_on_the_results": {"notes": ["The relaxed crystal is itself among the listed phases, one built by analogy with a form of ZrCu₂Zn.", "No lower state came from starting with parallel or opposed spins."]}, "run_times": {"relaxation_and_ground_state": ["The learned potential PET-MAD, first guess at the structure, which DFT may not use (4 atoms): 10 s on 4 vCPUs (AMD EPYC).", "r²SCAN single point, 7 runs: from 5 s (4 atoms, 8×8×8 k-mesh, light settings) to 11 s (8 atoms, 256 k-points, spin-polarised, light settings) on 4 vCPUs (AMD EPYC), summing to 51 s.", "r²SCAN relaxation, 2 runs (4 atoms): 7 s (9×9×9 k-mesh, 4 steps) and 14 s (15×15×15 k-mesh, 5 steps) on 4 vCPUs (AMD EPYC).", "r²SCAN single point with band energies (4 atoms, 9×9×9 k-mesh, bands at 132 k-points): 8 s on 4 vCPUs (AMD EPYC).", "Together these used 6.0 vCPU-minutes."]}}